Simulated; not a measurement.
{"formula": "C5H2Cl2N4", "space_group": "P2_12_12_1", "property": "spin–orbit splittings at the band edges", "method": {"name": "r²SCAN with spin–orbit coupling", "program": "dft", "known_error": "In our tests on 11 semiconductors with no atom heavier than tellurium, r²SCAN's split-off energies were typically 5% under the measured ones (in Carrier and Wei, arXiv:cond-mat/0403409), while its gaps are usually too narrow, and its spin splittings have had only one test against measurement (Sakano et al., arXiv:1205.3005)."}, "notes": ["The bands, and so the gap, were made self-consistent with spin–orbit coupling, with no atom moved.", "Coordinates of k are in the reciprocal axes of the conventional cell.", "The remaining notes are on the crystal's structure and ground state.", "In a crystal of molecules, the gap in r²SCAN+rVV10 was typically 35 to 45% narrower than by G₀W₀ in our tests."], "values": {"r²SCAN_gap_without_the_coupling_eV": 3.52, "r²SCAN_gap_with_the_coupling_eV": 3.52, "valence_top_at": "near k = (0, 0, 0.17)", "conduction_bottom_at": "zone-boundary point k = (0.5, 0, 0)", "valence_spin_splitting_meV": 0, "valence_spin_splitting_coefficient_α_eV_Å": "under 0.05", "conduction_spin_splitting_meV": 0}, "structure": {"cell": {"a": 5.491, "b": 9.544, "c": 13.006}, "sites": [["C", "4a", 0.0275, 0.0062, 0.0853], ["C", "4a", 0.017, 0.2722, 0.3921], ["C", "4a", 0.0428, 0.1832, 0.7628], ["C", "4a", 0.2137, 0.559, 0.8194], ["C", "4a", 0.2228, 0.2991, 0.3342], ["H", "4a", 0.0895, 0.886, 0.7734], ["H", "4a", 0.1932, 0.2176, 0.81], ["N", "4a", 0.0127, 0.551, 0.758], ["N", "4a", 0.1072, 0.8767, 0.0667], ["N", "4a", 0.109, 0.7769, 0.7809], ["N", "4a", 0.1607, 0.5477, 0.3596], ["Cl", "4a", 0.0872, 0.6041, 0.0911], ["Cl", "4a", 0.2002, 0.1398, 0.0311]], "relaxed_in": "r²SCAN+rVV10", "starting_structure": "a measured one from the Crystallography Open Database"}, "ground_state": {"method": "r²SCAN+rVV10", "program": "dft", "energy_above_hull_meV_per_atom": 179, "magnetic_order": "none"}, "notes_on_the_results": {"notes": ["Without the coupling, neither edge is a threefold level that lies clear of the other bands, so no split-off energy is given.", "Spins at the valence edge: the band's two branches lie within 1 meV of each other. Near Γ they have no splitting that is linear in k, or one with a coefficient under 0.05 eV Å. The fit gives about 0.013, which is too small to be resolved here.", "Spins at the conduction edge: the band's two branches lie within 1 meV of each other. At the zone-boundary point k = (0.5, 0, 0) the level is fourfold, or nearly, so no one linear coefficient describes it."]}, "run_times": {"this_property": ["r²SCAN single point (52 atoms, 16 k-points): 54 s on 4 vCPUs (Intel Xeon).", "r²SCAN single point (52 atoms, 60 k-points): 16 s on 16 vCPUs (AMD EPYC).", "r²SCAN single point with band energies, 2 runs (52 atoms, 16 k-points): 11 s (bands at 15 k-points) and 59 s (bands at 43 k-points) on 16 vCPUs.", "r²SCAN+SOC single point with band energies (52 atoms, 16 k-points, with a search for the band edges over many further k-points): 3.5 min on 16 vCPUs (Intel Xeon).", "Together these used 83 vCPU-minutes."]}}